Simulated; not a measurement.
{"formula": "MoNi14Rh", "space_group": "Amm2", "property": "magnetic ground state among collinear orders", "method": {"name": "r²SCAN", "program": "dft", "known_error": "On metals of V to Ni other than oxides and halides in our tests, it told rightly whether a magnet has a net moment or is an antiferromagnet in 82 of 96, made strong magnets' net moments 14% too large on average, and gave moments to 13 of 22 that have no magnetic order. Its competing phases and elements may have used any of our builds. Put on one zero, their energies agreed within 0.13 meV per atom in nine of ten, but about one magnetic run in fifty ended in another state."}, "notes": ["The moments are spins alone, and a site's is that within a sphere whose radius is about 0.4 of its atom's shortest bond.", "A label such as Ni1 counts that element's sites, in the structure's order.", "Moments that are too large can reverse the polarisation's sign, as they do in iron.", "In our tests r²SCAN made most magnetic metals' net moments too large, a few by over half. A weak moment can be several times too large, and even a large one may not be real."], "caution": "Some of these results are doubtful; see the notes after them.", "values": {"magnetic_order": "ferromagnetic", "kind_of_order_is_decided_in_this_method": true, "net_moment_μB_per_formula_unit": 9.02, "magnetisation_T": 0.59, "site_moments_μB": {"Mo": -0.07, "Ni1": 0.78, "Ni2": 0.78, "Ni3": 0.64, "Ni4": 0.93, "Ni5": 0.38, "Ni6": 0.82, "Ni7": 0.64, "Rh": 0.33}, "spin_polarisation_at_fermi_level_percent": -61, "list_of_orders": [{"order": "parallel spins", "energy_meV_per_magnetic_atom": 0}, {"order": "spins opposed in all of the Ni3–Ni3 pairs at 4.14 Å (0.7 μB on only 6/7 of the Ni and no moment on Rh)", "energy_meV_per_magnetic_atom": 12.4}, {"order": "no moments", "energy_meV_per_magnetic_atom": 80}]}, "structure": {"cell": {"a": 8.188, "b": 5.005, "c": 8.68}, "sites": [["Mo", "2a", 0, 0, 0], ["Ni", "2b", 0.5, 0, 0.1657], ["Ni", "2b", 0.5, 0, 0.6659], ["Ni", "4c", 0.2528, 0, 0.8319], ["Ni", "4c", 0.2541, 0, 0.331], ["Ni", "4d", 0, 0.2485, 0.7487], ["Ni", "4e", 0.5, 0.2492, 0.9157], ["Ni", "8f", 0.2563, 0.2482, 0.0835], ["Rh", "2a", 0, 0, 0.5]], "relaxed_in": "r²SCAN", "starting_structure": "a calculated one from the Alexandria database"}, "ground_state": {"method": "r²SCAN", "program": "dft", "energy_above_hull_meV_per_atom": 78}, "notes_on_the_results": {"notes": ["By their coarse meshes of k-points, the list's energies can be several meV off.", "The polarisation is averaged over about 0.1 eV, and is negative since it favours the minority spin.", "This is the lowest state found from 14 collinear starts. The list's distances and energies, per magnetic atom, are from rougher runs with fewer k-points, on the structure relaxed from parallel spins. With the two compared states relaxed and with the full k-points, the best other state lies 11.8 meV per magnetic atom higher. The atoms that count as magnetic here are 6/7 of the Ni."]}}